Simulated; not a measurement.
{"series": "A free film of a compound in the phase rutile (P4₂/mnm) with (110) faces, 4 layers of cations thick, with its lattice free, bare", "what_changes": "the compound", "about": "These values are gathered from the members' own records, and the series may have further members that aren't given here. A pair of members is compared in the methods that have both. The methods disagree on it if two put it in opposite orders, each by more than any stated margin, and it's otherwise too close to tell if one is within that margin. Signs are counted likewise. A percentage is null where the mean size is within the margin. Agreement between methods doesn't show that they're right.", "quantities": [{"quantity": "the mean surface energy of its two faces, in J/m²", "methods_and_checks": ["Single points, in VASP unless another code is named, on r²SCAN+rVV10 structures that the learned potential PET-MAD searched, at 0 K with static nuclei. One-shot HSE06 is HSE06's energy and levels on r²SCAN+rVV10's orbitals, without self-consistency. r²SCAN+rVV10's bare surface energies, as means over Wulff shapes, against 17 measured on oxides, nearly all by calorimetry on powders: 28% off on average (our mark is 25%), and 7 are too large in size; the changes between them are 79% off (mark 50%), and 37 of 49 go the right way. This missed our marks. The measurements disagree too: monoclinic ZrO2 has 3.45 J/m² by its heat of solution (Radha et al., 2009), and 1.93 by that of adsorbing water (Drazin and Castro, 2015). r²SCAN+rVV10's shifts of the outer atoms, against 18 from diffraction on TiO2, Al2O3, MgO and ZnO: 64% off on average (our mark is 40%), and 12 are too large in size; 16 of 18 have the right sign. This missed our marks. A search with twice the effort, from another seed, found a lower form, by over 0.02 J/m², in 0 of 40 bare films that keep their phase. The largest gain was 0.00 J/m², or 0% of their mean surface energy. The records give the forms so found, but a film with no such start may have missed as much."], "members": [{"member": "TiO2", "r²SCAN+rVV10": 0.821, "r²SCAN": 0.591, "PBEsol": 0.508, "LDA": 0.726, "one-shot HSE06": 0.443, "HSE06": 0.459}, {"member": "SnO2", "r²SCAN+rVV10": 1.49, "r²SCAN": 1.278, "PBEsol": 1.118, "LDA": 1.316, "one-shot HSE06": 1.175}, {"member": "GeO2", "r²SCAN+rVV10": 1.378, "r²SCAN": 1.112, "PBEsol": 0.962, "LDA": 1.226, "one-shot HSE06": 0.962}], "agreement": {"margin": 0.02, "all methods": {"on_each_member's_sign": {"agree": 3, "disagree": 0}, "on_each_pair's_order": {"agree": 3, "disagree": 0}}, "r²SCAN against r²SCAN+rVV10": {"on_each_member's_sign": {"agree": 3, "disagree": 0}, "on_each_pair's_order": {"agree": 3, "disagree": 0}, "mean_difference": -0.236, "mean_absolute_difference_as_percent_of_the_mean_size": 19.2, "mean_absolute_difference_in_changes_between_members_as_percent_of_their_mean_size": 8.1}, "PBEsol against r²SCAN+rVV10": {"on_each_member's_sign": {"agree": 3, "disagree": 0}, "on_each_pair's_order": {"agree": 3, "disagree": 0}, "mean_difference": -0.367, "mean_absolute_difference_as_percent_of_the_mean_size": 29.8, "mean_absolute_difference_in_changes_between_members_as_percent_of_their_mean_size": 15.4}, "LDA against r²SCAN+rVV10": {"on_each_member's_sign": {"agree": 3, "disagree": 0}, "on_each_pair's_order": {"agree": 3, "disagree": 0}, "mean_difference": -0.14, "mean_absolute_difference_as_percent_of_the_mean_size": 11.4, "mean_absolute_difference_in_changes_between_members_as_percent_of_their_mean_size": 11.8}, "one-shot HSE06 against r²SCAN+rVV10": {"on_each_member's_sign": {"agree": 3, "disagree": 0}, "on_each_pair's_order": {"agree": 3, "disagree": 0}, "mean_difference": -0.37, "mean_absolute_difference_as_percent_of_the_mean_size": 30.1, "mean_absolute_difference_in_changes_between_members_as_percent_of_their_mean_size": 15.1}}}, {"quantity": "the film's energy over the compound's usual crystal, in meV per cation", "methods_and_checks": ["Single points, in VASP unless another code is named, on r²SCAN+rVV10 structures that the learned potential PET-MAD searched, at 0 K with static nuclei. One-shot HSE06 is HSE06's energy and levels on r²SCAN+rVV10's orbitals, without self-consistency. r²SCAN+rVV10's bare surface energies, as means over Wulff shapes, against 17 measured on oxides, nearly all by calorimetry on powders: 28% off on average (our mark is 25%), and 7 are too large in size; the changes between them are 79% off (mark 50%), and 37 of 49 go the right way. This missed our marks. The measurements disagree too: monoclinic ZrO2 has 3.45 J/m² by its heat of solution (Radha et al., 2009), and 1.93 by that of adsorbing water (Drazin and Castro, 2015). r²SCAN+rVV10's shifts of the outer atoms, against 18 from diffraction on TiO2, Al2O3, MgO and ZnO: 64% off on average (our mark is 40%), and 12 are too large in size; 16 of 18 have the right sign. This missed our marks. A search with twice the effort, from another seed, found a lower form, by over 0.02 J/m², in 0 of 40 bare films that keep their phase. The largest gain was 0.00 J/m², or 0% of their mean surface energy. The records give the forms so found, but a film with no such start may have missed as much."], "members": [{"member": "TiO2", "r²SCAN+rVV10": 245.1, "r²SCAN": 176.5, "PBEsol": 151.7, "LDA": 216.8, "one-shot HSE06": 132.2, "HSE06": 137.0}, {"member": "SnO2", "r²SCAN+rVV10": 499.6, "r²SCAN": 428.7, "PBEsol": 374.9, "LDA": 441.3, "one-shot HSE06": 394.1}, {"member": "GeO2", "r²SCAN+rVV10": 385.0, "r²SCAN": 310.7, "PBEsol": 268.7, "LDA": 342.5, "one-shot HSE06": 268.6}], "agreement": {"margin": 3.0, "all methods": {"on_each_member's_sign": {"agree": 3, "disagree": 0}, "on_each_pair's_order": {"agree": 3, "disagree": 0}}, "r²SCAN against r²SCAN+rVV10": {"on_each_member's_sign": {"agree": 3, "disagree": 0}, "on_each_pair's_order": {"agree": 3, "disagree": 0}, "mean_difference": -71.3, "mean_absolute_difference_as_percent_of_the_mean_size": 18.9, "mean_absolute_difference_in_changes_between_members_as_percent_of_their_mean_size": 2.2}, "PBEsol against r²SCAN+rVV10": {"on_each_member's_sign": {"agree": 3, "disagree": 0}, "on_each_pair's_order": {"agree": 3, "disagree": 0}, "mean_difference": -111.0, "mean_absolute_difference_as_percent_of_the_mean_size": 29.6, "mean_absolute_difference_in_changes_between_members_as_percent_of_their_mean_size": 12.3}, "LDA against r²SCAN+rVV10": {"on_each_member's_sign": {"agree": 3, "disagree": 0}, "on_each_pair's_order": {"agree": 3, "disagree": 0}, "mean_difference": -43.0, "mean_absolute_difference_as_percent_of_the_mean_size": 11.4, "mean_absolute_difference_in_changes_between_members_as_percent_of_their_mean_size": 11.8}, "one-shot HSE06 against r²SCAN+rVV10": {"on_each_member's_sign": {"agree": 3, "disagree": 0}, "on_each_pair's_order": {"agree": 3, "disagree": 0}, "mean_difference": -112.0, "mean_absolute_difference_as_percent_of_the_mean_size": 29.6, "mean_absolute_difference_in_changes_between_members_as_percent_of_their_mean_size": 4.3}}}, {"quantity": "the film's gap, in eV", "methods_and_checks": ["Single points, in VASP unless another code is named, on r²SCAN+rVV10 structures that the learned potential PET-MAD searched, at 0 K with static nuclei. One-shot HSE06 is HSE06's energy and levels on r²SCAN+rVV10's orbitals, without self-consistency. The crystals' ionisation energies in HSE06, one-shot or self-consistent, against 9 from photoemission on oxides and GaN: 7% off on average (our mark is 10%), and 3 are too large in size; the changes between them are 71% off (mark 50%), and 24 of 27 go the right way. This missed our marks. A search with twice the effort, from another seed, found a lower form, by over 0.02 J/m², in 0 of 40 bare films that keep their phase. The largest gain was 0.00 J/m², or 0% of their mean surface energy. The records give the forms so found, but a film with no such start may have missed as much. One-shot gaps are wider than self-consistent ones by 10% in TiO2, 32% in CeO2, and within 5% of them in our other compounds that had both."], "members": [{"member": "TiO2", "r²SCAN+rVV10": 2.5, "one-shot HSE06": 4.11, "HSE06": 3.69}, {"member": "SnO2", "r²SCAN+rVV10": 1.51, "one-shot HSE06": 2.53}, {"member": "GeO2", "r²SCAN+rVV10": 2.4, "one-shot HSE06": 3.6}], "agreement": {"margin": 0.05, "all methods": {"on_each_member's_sign": {"agree": 3, "disagree": 0}, "on_each_pair's_order": {"agree": 3, "disagree": 0}}, "one-shot HSE06 against r²SCAN+rVV10": {"on_each_member's_sign": {"agree": 3, "disagree": 0}, "on_each_pair's_order": {"agree": 3, "disagree": 0}, "mean_difference": 1.28, "mean_absolute_difference_as_percent_of_the_mean_size": 59.8, "mean_absolute_difference_in_changes_between_members_as_percent_of_their_mean_size": 59.6}}}, {"quantity": "the crystal's ionisation energy through the film's faces, as their mean, in eV", "methods_and_checks": ["Single points, in VASP unless another code is named, on r²SCAN+rVV10 structures that the learned potential PET-MAD searched, at 0 K with static nuclei. One-shot HSE06 is HSE06's energy and levels on r²SCAN+rVV10's orbitals, without self-consistency. The crystals' ionisation energies in HSE06, one-shot or self-consistent, against 9 from photoemission on oxides and GaN: 7% off on average (our mark is 10%), and 3 are too large in size; the changes between them are 71% off (mark 50%), and 24 of 27 go the right way. This missed our marks. A search with twice the effort, from another seed, found a lower form, by over 0.02 J/m², in 0 of 40 bare films that keep their phase. The largest gain was 0.00 J/m², or 0% of their mean surface energy. The records give the forms so found, but a film with no such start may have missed as much. One-shot gaps are wider than self-consistent ones by 10% in TiO2, 32% in CeO2, and within 5% of them in our other compounds that had both."], "members": [{"member": "TiO2", "r²SCAN+rVV10": 7.46, "one-shot HSE06": 8.15, "HSE06": 8.2}, {"member": "SnO2", "r²SCAN+rVV10": 8.39, "one-shot HSE06": 9.27}, {"member": "GeO2", "r²SCAN+rVV10": 8.59, "one-shot HSE06": 9.48}], "agreement": {"margin": 0.05, "all methods": {"on_each_member's_sign": {"agree": 3, "disagree": 0}, "on_each_pair's_order": {"agree": 3, "disagree": 0}}, "one-shot HSE06 against r²SCAN+rVV10": {"on_each_member's_sign": {"agree": 3, "disagree": 0}, "on_each_pair's_order": {"agree": 3, "disagree": 0}, "mean_difference": 0.82, "mean_absolute_difference_as_percent_of_the_mean_size": 10.1, "mean_absolute_difference_in_changes_between_members_as_percent_of_their_mean_size": 17.7}}}, {"quantity": "the mean strain of the free lattice, in per cent", "methods_and_checks": ["Single points, in VASP unless another code is named, on r²SCAN+rVV10 structures that the learned potential PET-MAD searched, at 0 K with static nuclei. One-shot HSE06 is HSE06's energy and levels on r²SCAN+rVV10's orbitals, without self-consistency. It hasn't been checked against measurements. A search with twice the effort, from another seed, found a lower form, by over 0.02 J/m², in 0 of 40 bare films that keep their phase. The largest gain was 0.00 J/m², or 0% of their mean surface energy. The records give the forms so found, but a film with no such start may have missed as much."], "members": [{"member": "TiO2", "r²SCAN+rVV10": -0.56}, {"member": "SnO2", "r²SCAN+rVV10": -0.3}, {"member": "GeO2", "r²SCAN+rVV10": -0.29}]}]}